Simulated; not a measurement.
{"formula": "CaEuPb2", "space_group": "P4/mmm", "property": "Bader charges", "method": {"name": "r²SCAN, with Bader's analysis of the density", "program": "our DFT code", "known_error": "In our tests on over 100 crystals, our DFT code's and VASP's mean charges of an element differed by 0.01 e in the median, and by about 0.3 e at most, in perchlorates, where our DFT code's match a calculation with all the electrons."}, "notes": ["A Bader charge is not an oxidation state: in a salt it's usually smaller, and in an alloy it also counts how the atoms share the space.", "Our own script averages the atoms' charges, and gives any maximum of the density on a bond between two like atoms of a non-metal or metalloid to those atoms.", "Electrons between the atoms, as in an electride, count as an atom's unless the density has a maximum there.", "The values leave out spin–orbit coupling.", "The remaining notes are on the crystal's structure and ground state.", "r²SCAN puts Eu's filled 4f levels too high, which narrows the gap of a compound of divalent Eu or closes it, and its volume can be 5% too small.", "r²SCAN can choose the wrong magnetic order in a metal."], "values": {"mean_charges_e": {"Ca": 1.32, "Eu": 1.17, "Pb": -1.24}, "mean_basin_volumes_Å3": {"Ca": 16.0, "Eu": 22.8, "Pb": 41.4}}, "structure": {"cell": {"a": 5.128, "c": 4.619}, "sites": [["Ca", "1a", 0, 0, 0], ["Eu", "1c", 0.5, 0.5, 0], ["Pb", "2e", 0, 0.5, 0.5]], "relaxed_in": "r²SCAN", "starting_structure": "a calculated one from the Alexandria database"}, "ground_state": {"method": "r²SCAN", "program": "our DFT code", "energy_above_hull_meV_per_atom": 2, "magnetic_order": "antiferromagnetic"}, "run_times": {"this_property": ["Our DFT code, r²SCAN single point with Bader charges (8 atoms, 384 k-points, spin-polarised): 51 s on 4 vCPUs (Intel Xeon)."]}}